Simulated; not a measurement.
{"formula": "MnSnMoO6", "space_group": "P4_2nm", "property": "magnetocrystalline anisotropy and orbital moments", "method": {"name": "r²SCAN with spin–orbit coupling, by second variation with a local stand-in for r²SCAN's exchange–correlation kernel in the spins' response", "program": "dft", "known_error": "Our tests hardly cover such a crystal, and so don't give its error."}, "notes": ["Orbital moments are means over a site's atoms, within atomic spheres, in second variation, and positive where parallel to the atom's spin.", "The anisotropy field is 2K/M, the magnetic hardness is √(K/μ₀M²), and the bound on the energy product is for a coercivity as large as that field.", "With 4d and 5d ions we have set three insulators against measurements, whose sizes are uncertain by a factor of two or three. For SrRu₂O₆ and NaOsO₃ r²SCAN gave the measured easy axis, but a smaller size, by up to about five times, or fifteen with canting left out. For (NH₄)₂ReF₆, with rubidium standing in for its ammonium, it gave about twice the size that a powder's susceptibility suggests, and the other sign.", "The finest k-mesh has 576 points, with 117 empty bands and a smearing of 0.05 eV.", "The anisotropy is for 0 K, and includes the dipolar energy. We haven't tested the orbital moments against measurements.", "An element's sites are numbered as they come in the structure.", "The remaining notes are on the crystal's structure and ground state.", "The gap in r²SCAN+U may be too narrow, but a U on Mo or W can also open a gap in a crystal that is really a metal.", "r²SCAN+U can choose the wrong magnetic order, or give one to a crystal that really has none."], "caution": "Some of these results are doubtful; see the notes after them.", "values": {"anisotropy_constant_MJ_per_m3": 0.75, "anisotropy_energy_meV_per_magnetic_atom": 0.23, "easy_axis": "c", "direction_is_clear_of_the_known_error": null, "anisotropy_field_T": 3.2, "magnetic_hardness_parameter": 1.67, "bound_on_the_energy_product_kJ_per_m3": 67, "spin_magnetisation_T": 0.58, "orbital_moments_μB": {"spins along c": {"Mn": -0.018, "Mo": -0.035}, "spins along a": {"Mn": -0.01, "Mo": -0.032}}}, "structure": {"cell": {"a": 4.595, "c": 9.543}, "sites": [["Mn", "2a", 0, 0, 0], ["Sn", "2a", 0, 0, 0.3335], ["Mo", "2a", 0, 0, 0.6673], ["O", "4c", 0.1909, 0.1909, 0.8275], ["O", "4c", 0.2012, 0.2012, 0.5035], ["O", "4c", 0.2068, 0.2068, 0.1668]], "relaxed_in": "r²SCAN+U (U = 1.7 eV on Mn and 2.7 eV on Mo)", "starting_structure": "a calculated one from the Alexandria database"}, "ground_state": {"method": "r²SCAN+U", "program": "dft", "energy_above_hull_meV_per_atom": 69, "magnetic_order": "ferromagnetic"}, "notes_on_the_results": {"notes": ["These values may be far off, even in sign, since it is an insulator whose Mn has 4 of one spin's d orbitals, and none of the other's, over 80% full.", "Spin–orbit coupling is added to the collinear state by second variation. In r²SCAN the spin moments within atomic spheres are Mn 3.40, Mo 0.53, O1 0.04 μB. This calculation leaves out the U, so its moments and gap differ from the ground state's. The magnetic atoms are taken to be those of Mn and Mo. Without spin–orbit coupling, and on a rough k-mesh, the gap is about 0.4 eV.", "The easy axis comes out as c. Spins at right angles to it, along a, cost 0.235 meV per magnetic atom more, so K = 0.75 MJ/m³, to within about 0.03 from the k-points and their smearing. In our tests on insulators semilocal functionals have missed by as much as this K, so which direction is easiest is in some doubt.", "In meV per magnetic atom, the energy along a less that along c is made of +0.234 from spin–orbit coupling in second variation and +0.001 from the dipolar fields of every atom's moment, an anion's too (without a sample's shape). Half the change in each element's spin–orbit energy is Mn +0.145, Sn +0.012, Mo +0.086, O −0.008. That splits what two elements cause together equally between them, and would add up to the first part if second order were exact.", "The DFT code's own check of how the spins respond is poor here, so second variation may be far off a self-consistent result."]}, "run_times": {"this_property": ["r²SCAN single point with force-theorem magnetic anisotropy (18 atoms, 72 k-points, spin-polarised): 1.8 min on 4 vCPUs (AMD EPYC).", "r²SCAN single point with force-theorem magnetic anisotropy (18 atoms, 72 k-points, 576-point k-mesh for the non-self-consistent bands, spin-polarised): 62 s on 16 vCPUs (AMD EPYC).", "pymatgen, Ewald sums of magnetic dipoles: 1 s on 4 vCPUs (Intel Xeon).", "Together these used 24 vCPU-minutes."]}}